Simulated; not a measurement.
{"formula": "Na2Ca3PaS6", "space_group": "C2/m", "property": "effective masses", "method": {"name": "r²SCAN without spin–orbit coupling or phonons, as the bare bands' conductivity masses, averaged over each edge's carriers at 300 K", "program": "The DFT code and BoltzTraP2 26.3.1", "known_error": "We have no test on magnets or on bands as narrow as its holes', whose masses depend strongly on the functional, and whose real carriers often hop as small polarons."}, "notes": ["A carrier's mass is the harmonic mean over directions.", "The distance to the next band is the least at one k-point, among the states within 0.1 eV of the edge.", "A density-of-states mass is that of one band with both spins which would hold as many carriers.", "The moments are held in their order, which a real crystal may have lost at 300 K. Another order, even of nearly the same energy, can halve or double a heavy mass.", "Values are capped at 50 mₑ. A heavier mass is only rough, and the interpolation's noise can make it far too light.", "In reality an actinide's 5f bands are much changed by spin–orbit coupling and by correlation, which are left out, so the figures for any edge that is made of them are only a rough guide.", "Coordinates of k are in the reciprocal axes of the conventional cell.", "The remaining notes are on the crystal's structure and ground state.", "Few compounds of Pa have been made, so a missing competing phase is likelier than usual.", "A partly filled 5f shell has several states in r²SCAN, and a calculation can end in one that is up to 0.1 eV per atom above the lowest, with another gap and another ranking of the magnetic orders.", "r²SCAN puts the filled 5f levels of protactinium too high and the empty ones too low, so the real gap may be much wider than r²SCAN's.", "With spin–orbit coupling a gap in r²SCAN is usually too narrow, so it needn't be nearer the real one than the gap without.", "r²SCAN can choose the wrong magnetic order, or give one to a crystal that really has none."], "caution": "Some of these results are doubtful; see the notes after them.", "structure": {"cell": {"a": 6.997, "b": 12.094, "c": 6.961, "beta": 109.59}, "sites": [["Na", "4g", 0, 0.1658, 0], ["Ca", "2c", 0, 0, 0.5], ["Ca", "4h", 0, 0.33, 0.5], ["Pa", "2b", 0, 0.5, 0], ["S", "4i", 0.2662, 0, 0.2479], ["S", "8j", 0.243, 0.3407, 0.2519]], "relaxed_in": "r²SCAN", "starting_structure": "a calculated one from the Alexandria database"}, "values": {"electron_mass_mₑ": 1.5, "electron_masses_by_direction_mₑ": {"along b": 0.84, "at 18° from a": 2.1, "at 18° from the normal to the ab plane": 3.4}, "electron_density_of_states_mass_mₑ": 0.97, "effective_density_of_conduction_states_at_300_K_per_cm3": 2.4e+19, "conduction_bottom_at": "zone-boundary point k = (0, 1, 0)", "distance_to_the_next_conduction_band_of_its_spin_eV": 0.14, "distance_to_the_conduction_bottom_of_the_other_spin_eV": 0.15, "hole_mass_mₑ": "over 50", "hole_masses_by_direction_mₑ": {"at 11° from a": "over 50", "along b": "over 50", "at 11° from the normal to the ab plane": "over 50"}, "hole_density_of_states_mass_mₑ": 15, "effective_density_of_valence_states_at_300_K_per_cm3": 1.4e+21, "valence_top_at": "Γ", "distance_to_the_next_valence_band_of_its_spin_eV": 2.23, "distance_to_the_valence_top_of_the_other_spin_eV": 2.17}, "ground_state": {"method": "r²SCAN", "program": "dft", "energy_above_hull_meV_per_atom": 8, "magnetic_order": "ferromagnetic", "kind_of_order_is_decided_in_this_method": false}, "notes_on_the_results": {"notes": ["Holes, whose edge lies at Γ: 85 mₑ at 11° from a, 93 along b and 200 at 11° from the normal to the ab plane, with a harmonic mean of 110. Their density-of-states mass, that of one band with both spins which would hold as many carriers as all their valleys do, is 14.8 mₑ. At the edge's own wavevector, the next band of its spin lies 2.24 eV lower. Among the states within 0.1 eV of the edge, that vertical distance falls to about 2.23 eV. The other spin's edge lies about 2.17 eV lower.", "The gap of these bands, 0.84 eV, is well under HSE06's, 2.17, so their edges may be other states than the real ones, or have other shapes.", "The remaining notes are on the crystal's structure and ground state.", "The ground state's moments on protactinium are the spins alone, without the orbital moments that spin–orbit coupling brings. The real moments on protactinium, and their order, may be quite different, or they may vanish.", "The magnetic order is undecided, since the lowest states are too close to rank with confidence.", "The gap depends on the order: in r²SCAN and on the same k-points, another state, with opposed spins and no net moment, has a gap that is 0.09 eV wider."]}, "run_times": {"this_property": ["r²SCAN single point with band energies, 5 runs (12 atoms, 180 k-points, spin-polarised): from 23 s (bands at 64 k-points) to 51 s (bands at 320 k-points) on 16 vCPUs (Intel Xeon), summing to 3.1 min.", "BoltzTraP2, band interpolation and Boltzmann transport (12 atoms, 6 bands, 583 irreducible k-points): 6 s on 4 vCPUs (AMD EPYC).", "Together these used 49 vCPU-minutes."]}}